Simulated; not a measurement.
{"formula": "Rb2BaP4O12", "space_group": "I-4", "property": "band gap", "method": {"name": "HSE06, without phonons or spin–orbit coupling, but for the values that name the coupling", "program": "dft"}, "notes": ["Coordinates of k are in the reciprocal axes of the conventional cell."], "structure": {"cell": {"a": 7.71, "c": 10.694}, "sites": [["Rb", "4e", 0, 0, 0.1735], ["Ba", "2c", 0, 0.5, 0.25], ["P", "8g", 0.1554, 0.2131, 0.5305], ["O", "8g", 0.0494, 0.8088, 0.5604], ["O", "8g", 0.1286, 0.6892, 0.0445], ["O", "8g", 0.189, 0.7578, 0.3463]], "relaxed_in": "r²SCAN", "starting_structure": "a guess, made by putting other elements into another crystal's structure, and relaxing or resizing it with learned potentials"}, "values": {"band_gap_eV": 7.41, "gap_type": "direct", "valence_top_at": "Γ", "conduction_bottom_at": "Γ", "least_direct_gap_eV": 7.41, "band_gap_with_spin_orbit_eV": 7.4}, "ground_state": {"method": "r²SCAN", "program": "dft", "energy_above_hull_meV_per_atom": 0, "band_gap_eV": 6.36, "magnetic_order": "none"}, "notes_on_the_results": {"notes": ["The valence bands are as high at a point near k = (0.33, 0, 0), to within 0.01 eV.", "The gap with spin–orbit coupling is HSE06's, less the 0.01 eV that the coupling takes from the gap in r²SCAN on this structure."], "on_the_method": {"known_error": "In our tests on 19 crystals other than halides to which it gave over 6 eV, HSE06 missed the measured gap, mostly an edge of absorption, by 0.65 eV on average, and was usually too narrow."}}, "run_times": {"this_property": ["HSE06 single point with band energies (19 atoms, 16 k-points, bands at 3 k-points): 23 s on 16 vCPUs (Intel Xeon).", "r²SCAN+SOC single point with band energies (19 atoms, 3×3×3 k-mesh, with a search for the band edges over many further k-points): 45 s on 16 vCPUs (Intel Xeon).", "Together these used 18 vCPU-minutes.", "Of these, the runs added for a study of the band edges with spin–orbit coupling (methods run: r²SCAN+SOC) used 12 vCPU-minutes.", "A calculation may also rest on runs that weren't added for it."]}}